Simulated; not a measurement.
{"formula": "C6H6N2S", "space_group": "P2_1/c", "property": "refractive index and optical absorption", "method": {"name": "r²SCAN+rVV10 by independent particles, moved to HSE06's gap, without excitons, local fields, phonons or spin–orbit coupling", "program": "dft", "known_error": "In our tests on three crystals of molecules or rare-gas atoms the refractive index was 6 to 9% too high, partly because their relaxed cells are denser than the measured ones."}, "notes": ["Local fields, which are strong in a molecule or a molecular ion, would lower the index most along its bonds, and can halve the birefringence.", "The onsets rest on HSE06's gap, which is too narrow in such crystals, and leave out excitons, which lower a real edge and so take back much of that error, or reverse it. In our two tests, that gap lay 0.3 and 0.4 eV above the measured edge of absorption.", "The remaining notes are on the crystal's structure and ground state.", "In a crystal of molecules, the gap in r²SCAN+rVV10 was typically 35 to 45% narrower than by G₀W₀ in our tests."], "structure": {"cell": {"a": 5.724, "b": 7.379, "c": 15.293, "beta": 107.02}, "sites": [["C", "4e", 0.0102, 0.2223, 0.0793], ["C", "4e", 0.0535, 0.0386, 0.1218], ["C", "4e", 0.0819, 0.2528, 0.8449], ["C", "4e", 0.1368, 0.0833, 0.8852], ["C", "4e", 0.1597, 0.7064, 0.2009], ["C", "4e", 0.3373, 0.6628, 0.7042], ["H", "4e", 0.2122, 0.5765, 0.2336], ["H", "4e", 0.2044, 0.0657, 0.5492], ["H", "4e", 0.225, 0.1479, 0.3502], ["H", "4e", 0.3226, 0.0458, 0.9219], ["H", "4e", 0.3741, 0.2523, 0.6044], ["H", "4e", 0.5277, 0.6917, 0.7392], ["N", "4e", 0.2109, 0.1873, 0.5819], ["N", "4e", 0.2875, -0.0003, 0.1658], ["S", "4e", 0.271, 0.6939, 0.9676]], "relaxed_in": "r²SCAN+rVV10", "starting_structure": "a measured one from the Crystallography Open Database"}, "values": {"refractive_index_at_long_wavelengths": 1.89, "electronic_permittivity": 3.56, "refractive_index_at_589_nm": 1.97, "refractive_index_at_589_nm_by_polarisation": {"at 7° from c": 1.67, "along b": 2.04, "nearly perpendicular to the bc plane": 2.15}, "birefringence_at_long_wavelengths": 0.414, "birefringence_at_589_nm": 0.486, "abbe_number": 14, "onset_of_direct_absorption_at_1_per_μm_eV": 3.35, "onset_above_band_gap_eV": 0.03, "onset_of_direct_absorption_at_10_per_μm_eV": 3.83, "direct_absorption_at_589_nm_per_μm": 0, "efficiency_of_an_ideal_solar_cell_0.5_μm_thick_by_direct_absorption_percent": 1.9}, "ground_state": {"method": "r²SCAN+rVV10", "program": "dft", "energy_above_hull_meV_per_atom": 187, "magnetic_order": "none"}, "notes_on_the_results": {"notes": ["Every transition is moved up by 0.88 eV, which makes the least direct gap 3.35 eV, as in HSE06. That is also its band gap, to within 0.02 eV.", "The transition across r²SCAN+rVV10's least direct gap, at Γ, is forbidden or nearly so: its Kane energy 2|p|²/m is under 0.01 eV. The first transition at that point whose mean Kane energy is 1 eV or more lies 0.75 eV higher.", "Some polarisation reaches 1 per μm at 3.35 eV, and at 3.50 eV all of them do, a spread of 0.15 eV. The first polarisation lies along b and the last nearly perpendicular to the ab plane, 90° apart.", "Up to 10 eV, the mean ε₂, smoothed by 0.1 eV, has 5 peaks, of which the lowest in energy and the most prominent are 3.4 at 3.9 eV, 4.2 at 5.1 eV, 3.8 at 6.9 eV and 2.1 at 8.2 eV.", "The remaining notes are on the crystal's structure and ground state.", "Its volume ends 8% smaller than in the measured structure from which it began. The calculation leaves out thermal and zero-point expansion."]}, "run_times": {"this_property": ["HSE06 single point with band energies (60 atoms, 16 k-points, bands at 5 k-points): 30 s on 32 vCPUs (Intel Xeon).", "r²SCAN+rVV10 single point with independent-particle optics (60 atoms, 30 k-points, 240 bands, k·p interpolation between the k-points): 47 s on 16 vCPUs (Intel Xeon).", "r²SCAN+rVV10 single point with independent-particle optics (60 atoms, 30 k-points, 1 k-point for the optics, 79 empty bands): 19 s on 16 vCPUs (Intel Xeon).", "Together these used 34 vCPU-minutes."]}}